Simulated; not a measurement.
{"formula": "Zn4Ga5Al2", "space_group": "Immm", "property": "plasma frequency and Fermi velocity", "method": {"name": "r²SCAN", "program": "The DFT code and BoltzTraP2 26.3.1", "known_error": "In our tests on 28 metals, its plasma frequencies missed the measured ones by 13% in the median and were mostly too high, most of all in the magnets Fe and FeSn, at 1.7 and 2.6 times the measured."}, "notes": ["BoltzTraP2 interpolated the bands from 3526 irreducible k-points. The sums over the Fermi surface are at 300 K, without spin–orbit coupling. The plasma frequency is Drude's, unscreened. All electrons are taken to have one mean free path λ, which isn't calculated. Correlations that make electrons heavier are left out."], "structure": {"cell": {"a": 3.268, "b": 8.081, "c": 13.996}, "sites": [["Zn", "4g", 0, 0.2653, 0], ["Zn", "4i", 0, 0, 0.4146], ["Ga", "2b", 0, 0.5, 0.5], ["Ga", "8l", 0, 0.3326, 0.1947], ["Al", "4i", 0, 0, 0.1542]], "relaxed_in": "r²SCAN", "starting_structure": "a calculated one from the Alexandria database"}, "values": {"plasma_frequency_eV": 7.26, "rms_fermi_velocity_1e5_m_per_s": 10.7, "resistivity_times_mean_free_path_1e-16_ohm_m2": 10.8, "lowest_plasma_frequency_eV": 5.59, "highest_plasma_frequency_eV": 9.35, "resistivity_times_mean_free_path_along_best_axis_1e-16_ohm_m2": 7.27, "resistivity_times_mean_free_path_along_worst_axis_1e-16_ohm_m2": 15.3}, "ground_state": {"method": "r²SCAN", "program": "dft", "energy_above_hull_meV_per_atom": 122, "magnetic_order": "none"}, "notes_on_the_results": {"notes": ["The plasma frequency is 9.35 eV along a, 6.29 along b and 5.59 along c, with a root mean square of 7.26. On their own k-mesh, these sums have 0.30 states per eV and atom at the Fermi level.", "The resistivity times λ is 7.27 × 10⁻¹⁶ Ω m² along a, 13.3 along b and 15.3 along c, with a harmonic mean of 10.8."]}, "run_times": {"this_property": ["r²SCAN single point with band energies, 10 runs (11 atoms, 225 k-points): from 11 s (bands at 96 k-points) to 79 s (bands at 1,763 k-points) on 16 vCPUs (Intel Xeon), summing to 5.6 min.", "BoltzTraP2, band interpolation and Boltzmann transport, 4 runs (11 atoms): from 19 s (7 bands, 96 irreducible k-points) to 27 s (9 bands, 496 irreducible k-points) on 4 vCPUs (AMD EPYC), summing to 93 s.", "BoltzTraP2, band interpolation and Boltzmann transport (11 atoms, 9 bands, 3,526 irreducible k-points): 52 s on 32 vCPUs (AMD EPYC).", "Together these used 2.1 vCPU-hours."]}}